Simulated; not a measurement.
{"formula": "Eu3SbO6", "space_group": "R-3", "property": "Mössbauer parameters", "of": {"nucleus": "121Sb"}, "method": {"name": "r²SCAN", "program": "dft", "known_error": "In our tests its isomer shifts missed 16 measured ones by 0.5 mm/s on average, and its quadrupole couplings missed 83 measured ones of various elements, three of them Sb's, by 10% in the median."}, "notes": ["The parameters are for atoms at rest. Velocities are for the γ ray of 37.13 keV. The coupling is eQVzz, for the ground level's tabulated quadrupole moment Q of −543 mb (Stone, IAEA, INDC(NDS)-0833, 2021). A site's number counts its element's sites in the structure's order.", "The hyperfine field rests on the calculated magnetic order, leaves out its orbital and dipolar parts, and isn't given as a value. At Sb in Pd₂MnSb it was 15% too large (Phys. Rev. C 13, OSTI 7362589).", "The isomer shift is against InSb, from the density at the nucleus by a straight line that is fitted to the measured shifts of 16 sites. In our tests that line put InSb itself at +0.47 mm/s, and not at zero. How well it ranks similar crystals hasn't been tested.", "Spin–orbit coupling is left out, which can move the gradients at and beside Eu and Sb. In our tests it moved some heavy elements' by next to nothing, and Bi's in Bi₂Se₃ by over half.", "The gradients are those of the magnetic state, whose order, uneven filling of the orbitals or slight distortion can give a site a gradient or an asymmetry that the structure's symmetry forbids.", "The remaining notes are on the crystal's structure and ground state.", "r²SCAN can make the volume of a compound of divalent Eu 5% too small.", "r²SCAN can choose the wrong magnetic order in a metal."], "caution": "The crystal's structure or ground state is in some doubt; see the notes after the results.", "structure": {"cell": {"a": 9.769, "c": 11.374}, "sites": [["Eu", "18f", 0.0379, 0.268, 0.2084], ["Sb", "3a", 0, 0, 0], ["Sb", "3b", 0, 0, 0.5], ["O", "18f", 0.0257, 0.1757, 0.8944], ["O", "18f", 0.0288, 0.1879, 0.4058]], "relaxed_in": "r²SCAN", "starting_structure": "a guess, made by putting other elements into another crystal's structure, and relaxing or resizing it with learned potentials"}, "values": {"sites": {"Sb1": {"isomer_shift_mm_per_s": 7.71, "quadrupole_coupling_mm_per_s": 0.79, "Vzz_1e21_V_per_m2": -1.81, "asymmetry": 0, "Vzz_axis": "along c", "contact_hyperfine_field_T": null}, "Sb2": {"isomer_shift_mm_per_s": 7.36, "quadrupole_coupling_mm_per_s": -1.98, "Vzz_1e21_V_per_m2": 4.51, "asymmetry": 0, "Vzz_axis": "along c", "contact_hyperfine_field_T": null}}, "mean_isomer_shift_mm_per_s": 7.53}, "ground_state": {"method": "r²SCAN", "program": "dft", "energy_above_hull_meV_per_atom": 2, "magnetic_order": "ferromagnetic"}, "notes_on_the_results": {"notes": ["At Sb1 the calculation gives a contact hyperfine field of +38.8 T, counted as positive along the crystal's net spin moment.", "At Sb2 the calculation gives a contact hyperfine field of +49.5 T, counted as positive along the crystal's net spin moment.", "By Löwdin's projections, Sb1's valence shell holds 0.97 s and 1.77 p electrons, of which the p orbital along the axis of Vzz holds 0.59 electrons, and the two across it 0.59 each on average; Sb2's valence shell holds 1.00 s and 1.76 p electrons, of which the p orbital along the axis of Vzz holds 0.58 electrons, and the two across it 0.59 each on average. These counts move charge from anions to cations, so they compare only between sites with like neighbours, and to about 0.03 electron. In our tests an imbalance of under 0.2 electron followed the gradient poorly. In a few test crystals an s electron was worth about −19 mm/s of shift, and a p electron +1.", "The remaining notes are on the crystal's structure and ground state.", "r²SCAN puts europium's filled 4f states too high, which often closes a gap, and then makes its magnetic order unreliable. In that functional the crystal's electrons nearly fill whole bands, so the real one may well be a semiconductor."]}, "run_times": {"this_property": ["r²SCAN single point with electric field gradients, 2 runs (20 atoms, spin-polarised): 98 s (275 k-points) and 4.0 min (648 k-points) on 16 vCPUs (Intel Xeon).", "r²SCAN single point (20 atoms, 320 k-points, spin-polarised): 3.0 min on 16 vCPUs (Intel Xeon).", "Together these used 2.3 vCPU-hours."]}}